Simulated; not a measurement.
{"material": "amorphous Mg₄₀B₂₁Ti₂₁Zr₁₈", "nominal_atomic_percent": {"B": 21.0, "Mg": 40.0, "Ti": 21.0, "Zr": 18.0}, "how_its_cells_were_made": "The learned potential PET-MAD-S 1.6 cooled 6 melts of about 99 atoms (starting temperature 3000 to 3700 K) at 82 to 100 K/ps, with its pressure corrected to DFT's, to 45% of their starting temperature, and then to 300 K in a few ps. VASP, in r²SCAN at one k-point, without spin, then relaxed each glass's atoms and volume at 0 K. So fast a quench leaves more disorder than a real glass has, and the composition may really crystallise or unmix.", "caution": "Some of these results are doubtful; see the notes after them.", "cell": "Number 6 of 6. One cell's values scatter about the glass's.", "atoms_in_the_cell": {"B": 20, "Mg": 39, "Ti": 21, "Zr": 18}, "structure": {"method": "A learned potential's quench, relaxed in r²SCAN by VASP.", "cubic_cell_side_angstrom": 12.125, "positions_angstrom": {"B": [[2.07, 9.67, 1.26], [7.33, 6.34, 5.25], [9.95, 6.21, 7.65], [2.74, 9.03, 2.69], [11.96, 7.45, 11.85], [9.44, 2.38, 2.15], [5.27, 4.22, 4.93], [4.17, 4.99, 3.98], [8.61, 3.2, 3.45], [8.78, 9.4, 10.26], [7.34, 3.62, 0.14], [8.85, 1.18, 1.04], [7.5, 0.16, 1.16], [6.76, 11.37, 12.02], [9.79, 5.42, 11.36], [10.96, 6.57, 10.71], [10.41, 7.94, 7.87], [6.71, 4.81, 5.57], [7.61, 9.02, 8.99], [11.18, 6.87, 8.96]], "Mg": [[4.89, 0.17, 7.05], [4.79, 3.63, 7.11], [6.46, 9.87, 7.02], [11.83, 0.78, 7.6], [0.27, 6.15, 7.1], [11.92, 11.47, 10.21], [11.6, 3.46, 2.53], [9.94, 9.91, 2.62], [10.88, 8.18, 5.55], [11.47, 0.59, 1.72], [0.45, 2.22, 11.11], [2.28, 4.77, 2.46], [1.99, 3.76, 8.72], [2.41, 11.85, 8.92], [2.55, 4.43, 11.58], [2.1, 7.62, 5.3], [12.05, 3.46, 6.35], [8.51, 10.14, 5.0], [8.24, 0.28, 6.67], [4.98, 3.64, 0.74], [9.54, 1.16, 9.68], [11.19, 11.41, 5.01], [6.0, 11.96, 4.29], [2.5, 4.6, 5.49], [6.66, 2.03, 8.61], [11.99, 9.87, 0.61], [0.6, 9.33, 3.5], [2.51, 1.75, 6.61], [9.29, 2.91, 7.42], [10.16, 2.05, 4.75], [1.92, 11.04, 5.94], [3.66, 9.25, 7.94], [11.56, 6.49, 3.0], [3.31, 6.34, 8.0], [4.1, 7.09, 2.87], [4.21, 7.01, 11.62], [4.06, 1.84, 10.46], [1.04, 1.69, 4.18], [7.08, 5.91, 11.91]], "Ti": [[8.73, 7.31, 3.61], [7.06, 10.22, 2.07], [6.03, 7.42, 8.63], [8.31, 7.65, 6.8], [5.11, 6.49, 5.77], [4.33, 9.59, 1.18], [1.61, 7.52, 1.02], [8.24, 3.99, 10.2], [6.89, 7.72, 1.74], [9.64, 2.95, 12.03], [7.13, 2.36, 2.0], [8.62, 0.38, 3.12], [6.5, 8.25, 4.36], [4.82, 11.06, 10.75], [7.15, 1.47, 11.48], [7.25, 11.21, 9.63], [11.04, 8.81, 10.25], [11.88, 5.2, 0.19], [7.49, 5.19, 7.63], [2.25, 9.25, 11.0], [2.33, 1.97, 1.44]], "Zr": [[9.7, 10.19, 8.17], [9.63, 7.8, 0.41], [9.12, 4.91, 1.74], [6.65, 8.97, 11.34], [0.54, 9.06, 8.03], [2.56, 11.54, 2.9], [7.01, 2.57, 5.13], [8.76, 6.99, 9.64], [4.13, 2.52, 3.7], [5.46, 4.72, 9.82], [2.36, 11.75, 12.06], [9.19, 11.13, 11.94], [1.24, 6.71, 10.12], [6.56, 5.17, 3.18], [9.32, 5.02, 5.24], [11.0, 4.51, 9.35], [4.21, 9.63, 4.46], [5.02, 0.4, 1.38]]}}, "density": {"method": "The volume that VASP's r²SCAN gave after the learned potential's quench.", "known_error": "Against 31 measured amorphous metals it was 3% high on average, and its root-mean-square error in a change was 9%.", "g_per_cm3": 3.55}, "resistivity": {"method": "Calculated by the Kubo–Greenwood formula, in r²SCAN without spin, by our plane-wave PAW DFT code, at 500 eV on a shifted 3×3×3 mesh. The formula's delta function is broadened to a half-width of 0.1 eV at 1/e of its height. The conductivity is averaged over the axes. The structure is VASP's relaxed one, with no thermal motion, so the temperature enters only by the Fermi function. Spin–orbit coupling, localisation beyond the cell, and a real sample's impurities, voids and surfaces are left out.", "known_error": "It narrowly missed our bar on 93 measured amorphous metals with under 40% of Mn, Fe and Co. It was about 10% low on average, and the root-mean-square error of the logarithm was 26% (32% among films), against 53% for one constant. By a split made afterwards, the 71 that are based on transition metals give 21% against 28%, with 83% of clearly different pairs in the right order, where our bar is 85%. All ten that measure over 300 µΩ cm came out at 0.4 to 0.7 of that. Only one of the 93 held nitrogen, and none was a boride or phosphide of an early transition metal.", "cautions": ["Some of these results are doubtful; see the notes after them."], "at_300_k_microohm_cm": 185.0, "at_other_broadenings_microohm_cm": {"0.05 eV": 203.0, "0.2 eV": 181.0, "0.4 eV": 177.0}, "notes_on_the_results": {"cautions": ["In this cell, the program found no broadening at which the conductivity is level at 300 K.", "Among the checked alloys that were calculated at 100 to 200 µΩ cm, one constant did as well as this method (22%), so a small difference from another such alloy may not be real."]}}, "density_of_states": {"method": "Our sums over the same levels, in r²SCAN without spin, by our plane-wave PAW DFT code, each broadened by exp(−x²/s²) with s = 0.15 eV, and counting both spins.", "known_error": "It wasn't checked against measurements. A measured Sommerfeld coefficient is larger than the bare one, by the electrons' coupling to vibrations and spins.", "at_the_fermi_level_per_ev_and_atom": 0.69}, "notes_on_the_results": {"caution": ["Some or all of this alloy's cells have partly unmixed, into domains about as wide as a cell. So the values can depend on the cell's size, and needn't be a uniform glass's."]}, "run_times": ["r²SCAN ground state and Kubo–Greenwood sums in our DFT code (98 atoms): 164 s on 16 vCPUs (AMD EPYC)."]}